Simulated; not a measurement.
{"formula": "VI2Br", "space_group": "Amm2", "property": "refractive index and optical absorption", "method": {"name": "r²SCAN+U+rVV10 by independent particles, moved to HSE06's gap, without excitons, local fields, phonons or spin–orbit coupling", "program": "dft", "known_error": "We have no test on magnets, and in our tests on 54 other crystals with direct gaps over 1.2 eV, it missed the refractive index measured below the gap by 3% on average."}, "notes": ["Spin–orbit coupling, which is left out, narrows the band gap by an estimated 0.13 eV, and may move the onsets by as much.", "HSE06 can hold up moments and open a false gap in a compound that is really a metal, as many with one d electron or a mixed valence are.", "The onsets share the error of HSE06's gap. In our tests on 44 magnetic insulators of 3d metals, HSE06 missed the measured gap, mostly an edge of absorption, by 0.7 eV on average, and was usually too wide.", "The remaining notes are on the crystal's structure and ground state.", "In our tests on five chlorides and bromides, the gap in r²SCAN with a U was up to 1.5 eV too narrow.", "With spin–orbit coupling a gap in r²SCAN+U+rVV10 is usually too narrow, so it needn't be nearer the real one than the gap without.", "r²SCAN+U+rVV10 can choose the wrong magnetic order, or give one to a crystal that really has none."], "caution": "Some of these results are doubtful; see the notes after them.", "structure": {"cell": {"a": 6.48, "b": 11.967, "c": 6.991}, "sites": [["V", "4c", 0.2558, 0, 0], ["I", "2a", 0, 0, 0.32], ["I", "2b", 0.5, 0, 0.6737], ["I", "4d", 0, 0.1615, 0.8523], ["Br", "4e", 0.5, 0.1462, 0.139]], "relaxed_in": "r²SCAN+U+rVV10 (U = 1 eV on V)", "starting_structure": "a calculated one from the Open Quantum Materials Database"}, "values": {"refractive_index_at_long_wavelengths": 2.29, "electronic_permittivity": 5.27, "refractive_index_at_589_nm": 2.59, "refractive_index_at_589_nm_by_polarisation": {"along a": 3.11, "along b": 1.95, "along c": 2.63}, "birefringence_at_long_wavelengths": 0.118, "birefringence_at_589_nm": 1.16, "abbe_number": null, "onset_of_direct_absorption_at_1_per_μm_eV": 1.83, "onset_above_band_gap_eV": 0.08, "onset_of_direct_absorption_at_10_per_μm_eV": 2.05, "direct_absorption_at_589_nm_per_μm": 15, "efficiency_of_an_ideal_solar_cell_0.5_μm_thick_by_direct_absorption_percent": 24.5}, "ground_state": {"method": "r²SCAN+U+rVV10", "program": "dft", "energy_above_hull_meV_per_atom": 46, "magnetic_order": "antiferromagnetic"}, "notes_on_the_results": {"notes": ["Every transition is moved up by 0.92 eV, which makes the least direct gap 1.81 eV, as in HSE06. The band gap in HSE06 is 1.75 eV, and without phonons nothing is absorbed between the two.", "The transition across r²SCAN+U+rVV10's least direct gap is weak: its Kane energy 2|p|²/m is 0.04 eV, as a mean over polarisations (0.00 along a, 0.12 along b and 0.00 along c). No transition at that point up to 3.0 eV higher has a mean Kane energy of 1 eV.", "Some polarisation reaches 1 per μm at 1.81 eV, and at 2.00 eV all of them do, a spread of 0.18 eV. By axis, it is first reached at 2.00 eV along a, 1.81 eV along b and 1.96 eV along c.", "Up to 9 eV, the mean ε₂, smoothed by 0.1 eV, has peaks of 2.3 at 2.1 eV, 4.6 at 3.6 eV, 5.7 at 4.7 eV and 2.9 at 6.3 eV.", "Light of 589 nm lies above the direct gap, so the index there is the real part of a complex one, which we haven't tested and which can change fast with the wavelength. The mean index doesn't rise from 656 nm to 486, where it is 2.65 and 2.53, so it has no Abbe number.", "Sunlight (AM1.5G) offers 21.0 mA/cm² above the band gap of 1.75 eV, of which a film 500 nm thick on a mirror, with no reflection at its front, absorbs 18.4 by direct transitions. With only the radiative loss of a perfect absorber with that gap, a film's efficiency would be 24.5%. That is as uncertain as the absorption near the edge.", "The shift exceeds the gap that it corrects, so the strength of the absorption near the edge is uncertain. Where that absorption is strong, the index is uncertain too, even at long wavelengths. In a magnet one shift for all transitions is crude, and those within an ion's own shell, which colour many such crystals, are missing. Local fields would lower the index and the absorption most for light polarised perpendicular to its chains. If p, d or f levels of I form a band edge, spin–orbit coupling mixes them, which can brighten a weak or forbidden transition, though not one that parity forbids, and can shrink the spread between polarisations."]}, "run_times": {"this_property": ["HSE06 single point with band energies (16 atoms, 18 k-points, bands at 9 k-points, spin-polarised): 2.7 min on 32 vCPUs (Intel Xeon).", "r²SCAN+U+rVV10 single point with independent-particle optics (16 atoms, 80 k-points, 40-point k-mesh for the optics, 221 bands, k·p interpolation between the k-points, spin-polarised): 2.0 min on 16 vCPUs (AMD EPYC).", "r²SCAN+U+rVV10 single point with independent-particle optics (16 atoms, 80 k-points, 1 k-point for the optics, 47 empty bands, spin-polarised): 5.2 min on 16 vCPUs (Intel Xeon).", "Together these used 3.3 vCPU-hours."]}}